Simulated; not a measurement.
{"molecule": "SiF3I", "what": "The cross section and rate for the ionisation of trifluoroiodosilane by electrons, with its polarisability, in the gas", "formula": "F3ISi", "about": "Each species is calculated as one molecule in vacuum, in its lowest form found. Molecules are chosen to fill series, and some have never been made.", "series": ["The ions of MF3I, in the gas", "The ions of SiIX3, in the gas", "The ions of SiF3X, in the gas", "The ions of SiFₙI, in the gas", "The ions of SiF₄₋ₙIₙ, in the gas"], "method": {"structure": "The lowest form found of the neutral, a singlet, from starts that the learned potential OrbMol-v2 proposed. It was relaxed in ωB97X-D3(BJ), in PySCF.", "cross_section": "The binary-encounter-Bethe (BEB) model of Kim and Rudd (Phys. Rev. A 50, 3954), a formula with no fitted constant, on the binding and kinetic energies of Hartree–Fock orbitals from PySCF 2.15.1. Those are in def2-TZVP. The level with the largest share (92%) of the orbital that ωB97X-D3(BJ)'s ion lacks is moved to ωB97M-V's vertical ionisation energy, as is any that lies above that, and the others keep Hartree–Fock's energies, which are often too deep. The rates depend strongly on those levels, so they're rougher than the peak. It's the total over all the ions that a collision gives, but leaves out excitation followed by autoionisation. Orbitals of like energies are listed together. Atoms beyond Ne have that basis uncontracted, and SBKJC core potentials, after Huo and Kim (Chem. Phys. Lett. 319, 576). Ionisation from those cores is left out.", "on_G₀W₀'s_levels": "The same sum, on ωB97X-D3(BJ)'s orbitals in that basis, with their binding energies from PySCF's G₀W₀ (density-fitted, by analytic continuation), and with no level moved. Each estimates a band of the photoelectron spectrum, without spin–orbit coupling, though beyond about 20 eV a real band often breaks up into satellites. Levels that DFT puts deeper than 40 eV only keep DFT's energies, and are marked so. A level's make-up is Löwdin's, in the free atoms' orbitals.", "dipole_and_polarisability": "ωB97M-V without its VV10 term, in PySCF, with all electrons in x2c-TZVPPall and diffuse functions. The polarisability is the electronic part alone, from the dipole in small static fields."}, "checks_against_measurements": ["On 13 measured peak cross sections of main-group molecules (etchants, CO2 and halides of Si, Ga, Ge and Sn), BEB on Hartree–Fock's levels is off by a mean of 1.54 Å² (20.6%), and it misses the limits that were set beforehand (20% in values, 50% in their differences, and 85% of those with the right sign). Its mean signed error is -9.8%, and its largest is 3.71 Å². Its differences between related molecules are 38% off, and 10 of the 11 that are clearly not zero have the right sign. On those 13, BEB on G₀W₀'s levels is off by 22.7%, and misses the limits too. On 7 more (alcohols, oxides of nitrogen and C2H2), which are too few to judge, the two are off by 12.5% and 20.6%, or 16.1% and 19.5% with a rough value for SiMe4.", "The rates, and the cross sections away from the peak, aren't checked.", "On 240 measured photoelectron bands up to 20 eV, of 50 small closed-shell molecules with no metal (matched in order), G₀W₀ is off by a mean of 0.24 eV (1.6%) and at most 1.0 eV, which passes the limit of 3% that was set beforehand. On 58 measured first bands of closed shells, many with heavy atoms, G₀W₀ is off by a mean of 0.15 eV (1.3%) and at most 0.5 eV, which passes the limit of 3% that was set beforehand. Radicals' aren't checked.", "On 16 measured polarisabilities (of hydrides, halides, three metallocenes and OsO4), ωB97M-V is off by a mean of 0.31 Å³ (3.6%), which passes the limit of 6% that was set beforehand, as do its trends. It had no case like this one, so this counts as unchecked."], "vertical_ionisation_energy_eV": {"ωB97M-V": 10.69, "PBE0-D3(BJ)": 10.73, "r²SCAN-D4": 10.7, "B2GP-PLYP-D3(BJ)": 10.72, "CCSD(T)": 10.76}, "Hartree–Fock_orbitals_[binding_eV,kinetic_eV,electrons]": [[11.2, 14.3, 4, "moved to the ionisation energy"], [13.9, 24.2, 2], [18.2, 88.6, 2], [18.7, 85.3, 4], [19.4, 81.5, 4], [19.9, 72.1, 2], [20.8, 77.4, 4], [22.6, 67.0, 2], [25.8, 13.4, 2], [44.5, 102.4, 6], [716.5, 1013.4, 6]], "BEB_cross_section_Å²": {"12 eV": 0.44, "15 eV": 1.48, "20 eV": 3.05, "30 eV": 5.9, "50 eV": 8.41, "70 eV": 9.11, "100 eV": 9.1, "200 eV": 7.58, "500 eV": 4.68, "1000 eV": 2.9}, "its_peak": {"eV": 82, "Å²": 9.19}, "BEB_rate_coefficient_for_Maxwellian_electrons_m³_per_s": {"kT = 2 eV": {"value": 2.2e-16, "with_the_methods'_highest_and_lowest_ionisation_energies": [2.1e-16, 2.2e-16]}, "kT = 3 eV": {"value": 1.8e-15, "with_the_methods'_highest_and_lowest_ionisation_energies": [1.8e-15, 1.8e-15]}, "kT = 5 eV": {"value": 1.2e-14, "with_the_methods'_highest_and_lowest_ionisation_energies": [1.1e-14, 1.2e-14]}, "kT = 10 eV": {"value": 6e-14, "with_the_methods'_highest_and_lowest_ionisation_energies": [6e-14, 6e-14]}}, "on_G₀W₀'s_levels": {"G₀W₀_levels_[binding_eV,kinetic_eV,electrons,make-up]": [[11.0, 15.7, 4, "94% I 5p"], [13.3, 31.8, 2, "61% I 5p, 21% F 2p"], [16.0, 90.6, 2, "100% F 2p"], [16.5, 85.4, 4, "96% F 2p"], [17.2, 81.8, 4, "98% F 2p"], [17.8, 66.5, 2, "78% F 2p"], [18.7, 78.1, 4, "89% F 2p"], [20.5, 67.2, 2, "73% F 2p"], [22.5, 12.0, 2, "78% I 5s"], [38.1, 105.6, 4, "88% F 2s"], [39.0, 96.7, 2, "81% F 2s"], [674.6, 1012.9, 6, "100% F 1s", "DFT's"]], "BEB_cross_section_Å²": {"12 eV": 0.291, "15 eV": 1.28, "20 eV": 3.13, "30 eV": 6.38, "50 eV": 9.19, "70 eV": 9.98, "100 eV": 9.98, "200 eV": 8.33, "500 eV": 5.14, "1000 eV": 3.19}, "its_peak": {"eV": 83, "Å²": 10.1}, "BEB_rate_coefficient_for_Maxwellian_electrons_m³_per_s": {"kT = 2 eV": 1.8e-16, "kT = 3 eV": 1.6e-15, "kT = 5 eV": 1.1e-14, "kT = 10 eV": 6.4e-14}, "agreement": "Its first level, at 11.02 eV, is within 1% of ωB97M-V's vertical ionisation energy without its spin–orbit shift. Its peak is 10% above that on Hartree–Fock's levels, and its rate at kT = 3 eV is 10% below theirs."}, "in_ωB97M-V": {"dipole_moment_D": 1.22, "mean_polarisability_Å³": 8.18}, "atoms_in_ωB97X-D3(BJ)_Å": "Si 0.000 0.000 0.000; F -0.254 -1.123 -1.074; F -1.390 0.638 0.377; F 0.594 -0.681 1.290; I 1.482 1.648 -0.835", "run_times": ["ωB97X-D3(BJ) relaxations of a neutral species, with its vibrations, and its single points in four functionals and with spin–orbit coupling, and its ions at that structure, its Hartree–Fock orbitals and its dipole in small fields, in PySCF (5 atoms): 237 s on 4 vCPUs (Intel Xeon).", "ωB97X-D3(BJ) single points of a neutral and its cation, with the neutral's Hartree–Fock orbitals and G0W0 levels, in PySCF (5 atoms): 59 s on 4 vCPUs (AMD EPYC)."]}